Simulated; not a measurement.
{"formula": "Y3AgO6", "space_group": "P-1", "property": "Seebeck coefficient against doping and temperature", "of": {"carriers": "electrons"}, "method": {"name": "Boltzmann equation at a constant relaxation time, on r²SCAN's bands with spin–orbit coupling", "program": "The DFT code and BoltzTraP2 26.3.1", "known_error": "In our only tests with gaps over 1 eV in r²SCAN, on three oxides and TiCoSb, whose gaps reach 2.2 eV, it fell short of all 14 measured coefficients, typically by a third."}, "notes": ["BoltzTraP2 interpolated the bands from 486 k-points that symmetry leaves distinct, and misses further points near the edges by about 1 meV.", "Each mass is that of one parabolic band with as many electrons and the same conductivity or Seebeck coefficient. Those are of the electrons alone, and count the undoped crystal's own among them.", "The values without an axis are for grains of all orientations side by side. In so low a symmetry the axes are the conductivity's principal ones, which are found anew at each doping and temperature.", "While one sign of carrier conducts, the coefficient depends on how the relaxation time changes with energy, and not on its length. The second set of values has scattering in proportion to the density of states, which in doped crystals missed measurements by more, nearly always falling short, and sometimes had the wrong sign.", "The highest power factor is sought among the dopings of 10¹⁷ to 10²¹ per cm³ that give the coefficient the carriers' own sign, and leave the Fermi level within 0.5 eV of the gap.", "Doping only moves the Fermi level in the static crystal's bands, which is crude at 10²¹ per cm³. Phonon drag and polarons are left out, and whether the crystal can be so doped or so heated isn't calculated.", "The remaining notes are on the crystal's structure and ground state.", "In our tests on oxides and fluorides of Cu or Ag that is beyond divalent, the gap in r²SCAN was typically 45 to 65% narrower than HSE06's, which may itself be too wide."], "caution": "Some of these results are doubtful; see the notes after them.", "values": {"net_doping_per_cm3": [1e+18, 1e+19, 1e+20, 1e+21], "seebeck_coefficient_microvolt_per_K": {"300 K": [-590, -393, -204, -68], "600 K": [-686, -488, -292, -119], "900 K": [-712, -536, -339, -150]}, "seebeck_coefficient_with_scattering_by_density_of_states_microvolt_per_K": {"300 K": [-528, -331, -147, -22], "600 K": [-620, -422, -228, -62], "900 K": [-667, -476, -279, -96]}, "seebeck_coefficient_by_axis_microvolt_per_K": {"best conducting": {"300 K": [-594, -397, -209, -76], "600 K": [-694, -496, -301, -127], "900 K": [-719, -544, -347, -158]}, "second": {"300 K": [-578, -381, -190, -47], "600 K": [-660, -462, -267, -99], "900 K": [-697, -513, -316, -134]}, "third": {"300 K": [-596, -399, -210, -57], "600 K": [-687, -489, -292, -97], "900 K": [-700, -526, -328, -130]}}, "conductivity_over_relaxation_time_1e18_per_ohm_m_s": {"300 K": [0.015, 0.15, 1.4, 11], "600 K": [0.012, 0.12, 1.1, 9.2], "900 K": [0.0093, 0.091, 0.89, 7.5]}, "conductivity_over_relaxation_time_by_axis_1e18_per_ohm_m_s": {"best conducting": {"300 K": [0.028, 0.28, 2.7, 22], "600 K": [0.023, 0.23, 2.3, 19], "900 K": [0.019, 0.19, 1.8, 16]}, "second": {"300 K": [0.012, 0.12, 1.1, 6.5], "600 K": [0.0081, 0.081, 0.77, 5.3], "900 K": [0.0057, 0.056, 0.54, 4.2]}, "third": {"300 K": [0.0048, 0.048, 0.47, 3.6], "600 K": [0.0039, 0.039, 0.38, 2.9], "900 K": [0.0031, 0.03, 0.29, 2.3]}}, "undoped_seebeck_coefficient_microvolt_per_K": {"900 K": -16}, "undoped_seebeck_coefficient_with_scattering_by_density_of_states_microvolt_per_K": {"900 K": -454}, "undoped_seebeck_coefficient_by_axis_microvolt_per_K": {"best conducting": {"900 K": 25}, "second": {"900 K": -170}, "third": {"900 K": -46}}, "undoped_conductivity_over_relaxation_time_1e18_per_ohm_m_s": {"900 K": 0.0019}, "undoped_conductivity_over_relaxation_time_by_axis_1e18_per_ohm_m_s": {"best conducting": {"900 K": 0.0042}, "second": {"900 K": 0.001}, "third": {"900 K": 0.00063}}, "undoped_carriers_of_each_sign_per_cm3": {"900 K": 1.1e+17}, "fermi_level_above_the_conduction_band_bottom_eV": {"300 K": [-0.11, -0.05, 0.02, 0.14], "600 K": [-0.29, -0.17, -0.05, 0.11], "900 K": [-0.49, -0.32, -0.13, 0.07]}, "conductivity_mass_in_electron_masses": {"300 K": [1.9, 1.9, 2.0, 2.6], "600 K": [2.4, 2.4, 2.5, 3.1], "900 K": [3.1, 3.1, 3.2, 3.8]}, "seebeck_mass_in_electron_masses": {"300 K": [2.1, 2.1, 2.1, 2.3], "600 K": [2.2, 2.2, 2.2, 2.2], "900 K": [2.2, 2.2, 2.1, 2.0]}, "highest_power_factor_over_relaxation_time_1e10_W_per_m_K2_s": {"300 K": 6.6, "600 K": 14, "900 K": 18}, "doping_at_that_power_factor_per_cm3": {"300 K": 2e+20, "600 K": 5e+20, "900 K": 7e+20}, "seebeck_coefficient_at_that_power_factor_microvolt_per_K": {"300 K": -144, "600 K": -164, "900 K": -181}, "gap_of_these_bands_eV": 1.44}, "structure": {"cell": {"a": 3.565, "b": 5.534, "c": 7.016, "alpha": 90.11, "beta": 102.85, "gamma": 91.29}, "sites": [["Ag", "1a", 0, 0, 0], ["Y", "1b", 0, 0, 0.5], ["Y", "2i", 0.3862, 0.4685, 0.2351], ["O", "2i", 0.1296, 0.8002, 0.7879], ["O", "2i", 0.1662, 0.3134, 0.8935], ["O", "2i", 0.4773, 0.7436, 0.4714]], "relaxed_in": "r²SCAN", "starting_structure": "a guess, made by putting other elements into another crystal's structure, and relaxing or resizing it with learned potentials"}, "ground_state": {"method": "r²SCAN", "program": "dft", "energy_above_hull_meV_per_atom": 0, "magnetic_order": "none"}, "notes_on_the_results": {"notes": ["The undoped crystal's own electrons and holes change the coefficient by 10 μV/K or more up to 10¹⁸ per cm³ at 900 K, and the second set's often at heavier doping and lower temperature too. Those values hang on the gap, and on giving electrons and holes the same relaxation time. r²SCAN usually makes a gap too narrow. HSE06 gives these bands a gap of 2.47 eV.", "The bands have a gap of 1.44 eV, against a gap of 1.43 eV without spin–orbit coupling.", "Within 0.3 eV of their bottom, the conduction bands have minima at the zone-boundary point k = (0, 0.5, 0) (one valley). Here k is in the reciprocal axes of the conventional cell. Valleys with a barrier of under 15 meV between them count as one.", "The undoped values hang on the gap, and the coefficient above all on the assumption that electrons and holes have the same relaxation time. At 300 and 600 K the gap is too wide for the sums to give them."]}, "run_times": {"this_property": ["r²SCAN+SOC single point with band energies, 3 runs (10 atoms, 72 k-points): from 10 s (bands at 49 k-points) to 31 s (bands at 311 k-points) on 16 vCPUs (AMD EPYC), summing to 57 s.", "BoltzTraP2, band interpolation and Boltzmann transport (10 atoms, 9 bands, 486 irreducible k-points): 10 s on 4 vCPUs (Intel Xeon).", "BoltzTraP2, band interpolation and search for valleys (10 atoms, 9 bands, 486 irreducible k-points): 6 s on 4 vCPUs (Intel Xeon).", "Together these used 16 vCPU-minutes."]}}